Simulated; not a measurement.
{"formula": "Co2Sn3Te3", "space_group": "R-3", "property": "relaxed structure and formation energy", "method": {"name": "r²SCAN", "program": "dft", "known_error": "On compounds other than oxides and halides in our tests, it missed measured formation enthalpies by 0.06 eV per atom and volumes by 1.6% on average. Its competing phases and elements may have used any of our builds. Put on one zero, their energies agreed within 0.13 meV per atom in nine of ten, but about one magnetic run in fifty ended in another state."}, "notes": ["A learned potential took the relaxation's first steps, and DFT finished it. No distortion of lower symmetry was looked for, except any that an order of spins or orbitals brings, so the crystal may be unstable against one.", "The values with spin–orbit coupling rest on a further run, with no atom moved. All the others leave it out.", "The hull is built from a list of measured and predicted phases of these elements, in the same method. Most of those were relaxed by a learned potential and then loosely by DFT, which in a few left the potential's cell as it was.", "In our tests the cohesive energies of 22 transition metals missed by 0.4 eV per atom on average, and a compound carries its elements' errors in proportion.", "A label such as Co1 counts that element's sites, in the structure's order.", "Our list of phases has no other structure of this formula, so none was compared."], "caution": "Some of these results are doubtful; see the notes after them.", "structure": {"cell": {"a": 12.929, "c": 15.806}, "sites": [["Co", "6c", 0, 0, 0.2478], ["Co", "18f", 0.0007, 0.4986, 0.7538], ["Sn", "18f", 0.0047, 0.1635, 0.661], ["Sn", "18f", 0.0508, 0.2687, 0.9483], ["Te", "18f", 0.0115, 0.8376, 0.8341], ["Te", "18f", 0.0558, 0.4505, 0.1049]], "relaxed_in": "r²SCAN", "before_relaxation": {"source": "a calculated one from the Materials Project", "space_group": "R-3", "cell": {"a": 12.922, "c": 15.799}, "sites": [["Co", "6c", 0, 0, 0.2482], ["Co", "18f", 0.0012, 0.4987, 0.7542], ["Sn", "18f", 0.0047, 0.1637, 0.6605], ["Sn", "18f", 0.0509, 0.2682, 0.9484], ["Te", "18f", 0.0116, 0.8377, 0.8335], ["Te", "18f", 0.0556, 0.4499, 0.105]]}}, "values": {"formation_energy_eV_per_atom": -0.213, "energy_above_hull_meV_per_atom": 0, "cohesive_energy_eV_per_atom": 3.47, "band_gap_eV": 0.73, "gap_is_direct": false, "least_direct_gap_eV": 0.74, "density_g_per_cm3": 7.46, "volume_Å3_per_atom": 23.83, "magnetic_order": "none", "formation_energy_with_spin_orbit_eV_per_atom": -0.205, "band_gap_with_spin_orbit_eV": 0.7, "least_direct_gap_with_spin_orbit_eV": 0.71, "dimensions_of_bonding": 3, "is_polar": false, "nearest_neighbours_Å": {"Co–Sn": 2.51, "Co–Te": 2.53}, "neighbours": {"Co1": "3 Te at 2.53 Å and 3 Sn at 2.53 Å", "Co2": "3 Sn (1 at 2.51, 1 at 2.52 and 1 at 2.54 Å) and 3 Te (1 at 2.54, 1 at 2.55 and 1 at 2.56 Å)", "Sn1": "2 Co at 2.52 and 2.53 Å (133° apart) and 3 Te (1 at 2.93, 1 at 3.12 and 1 at 3.37 Å) [SnTe₃, with angles of 85, 88 and 152°; 2 more Te at 3.57 to 3.60 Å]", "Sn2": "2 Co at 2.51 and 2.54 Å (133° apart) and 3 Te (1 at 2.93, 1 at 3.11 and 1 at 3.39 Å) [SnTe₃, with angles of 85, 87 and 154°; 2 more Te at 3.55 to 3.64 Å]", "Te1": "2 Co at 2.53 and 2.56 Å (124° apart) and 3 Sn (1 at 2.93, 1 at 3.11 and 1 at 3.37 Å)", "Te2": "2 Co at 2.54 and 2.55 Å (125° apart) and 3 Sn (1 at 2.93, 1 at 3.12 and 1 at 3.39 Å)"}, "shortest_distances_of_other_pairs_Å": {"Sn–Sn": 3.45}, "lowest_mixture_of_other_formulas": [{"formula": "SnTe", "space_group": "R3m", "share_of_atoms": 0.75, "formation_energy_eV_per_atom": -0.265, "structure_is_by_analogy": true}, {"formula": "Co", "share_of_atoms": 0.25}], "energy_above_that_mixture_meV_per_atom": -14}, "measured": ["Measured on CoSn1.5Te1.5 (alloy, trigonal, R-3): density 7.5 g/cm³ (calculated from X-ray cell)."], "notes_on_the_results": {"notes": ["Through its 3 Te, each Co shares corners with 3 Co (Co–Te–Co 124 to 125°) and 9 Sn. Through its 3 Te, each Sn shares an edge with 1 Sn, and corners with 6 Co and 4 Sn (Sn–Te–Sn 64 to 96°).", "The formation energy is relative to ferromagnetic fcc Co (lower in r²SCAN than its usual form), grey Sn and trigonal Te.", "The relaxed crystal is itself among the listed phases, one from the Materials Project, and the Materials Project or the COD lists a sample in its space group.", "No moments survive from a start with parallel spins.", "The band gap is indirect, from Γ to a point near k = (0.11, −0.02, 0.05). At their nearest, the two edges' k-points lie 0.06 Å⁻¹ apart. The least direct gap lies at Γ. Here k is in the reciprocal axes of the conventional cell.", "Without spin–orbit coupling, a narrow gap in r²SCAN of a compound of Sb, Te, Hg or Tl can be too wide as well as too narrow."]}, "run_times": {"relaxation_and_ground_state": ["The learned potential PET-OMat, first guess at the structure, which DFT may not use (32 atoms): 8 s on 4 vCPUs (AMD EPYC).", "r²SCAN single point, 4 runs (32 atoms): from 21 s (3×3×3 k-mesh) to 64 s (4×4×4 k-mesh) on 4 vCPUs (Intel Xeon), summing to 3.1 min.", "r²SCAN relaxation (32 atoms, 32 k-points, 5 steps): 2.1 min on 4 vCPUs (Intel Xeon Platinum 8375C).", "r²SCAN single point with band energies, 3 runs (32 atoms, 32 k-points): from 2.0 min (bands at 15 k-points) to 2.5 min (bands at 18 k-points) on 4 vCPUs (Intel Xeon), summing to 6.7 min.", "r²SCAN single point with band energies (32 atoms, 32 k-points, bands at 30 k-points): 24 s on 16 vCPUs (AMD EPYC).", "r²SCAN+SOC single point with band energies (32 atoms, 3×3×3 k-mesh, bands at 10 k-points): 49 s on 16 vCPUs (AMD EPYC).", "Together these used 68 vCPU-minutes."]}}